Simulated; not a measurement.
{"material": "amorphous SiO₂/largely crystalline HfO₂ with an oxide layer of 75% Pr and 25% Sc", "family": "dipole layers between amorphous silica and largely crystalline hafnia", "design": {"dopant": "Pr", "codopant": "Sc", "share": 25}, "added_cations_1e14_per_cm2": {"Pr": 5.44, "Sc": 1.81}, "method": "Learned potentials made this structure. NEP89 quenched the two films, and PET-MAD relaxed them, and then, with every mass set to 25 u, melted the middle of the stack at 5000 K, held it at 3200 K for 4.5 ps, cooled it to 1400 K in 9 ps and then to 100 K, and relaxed it. r²SCAN in our DFT code at 500 eV (PAW, Γ point, dipole correction) then relaxed it for up to 12 steps, towards 0.12 eV/Å. Atoms tagged 0 stayed where the potentials put them, and those tagged 2 moved as one body. The undoped stacks' and crystalline oxides' values were calculated beforehand in our DFT code, with the same PAW files. A threshold shift is the vacuum step of a blank, which is the same stack with a layer of HfO₂, less this stack's. The learned potential is poor for open 4f shells, so it melted La in place of Pr, and only the DFT relaxation tells the two apart. There Pr is trivalent, with its 4f electrons held in the core, so their levels are left out of the gap.", "check_against_measurements": "This method missed its check: for six elements, differences between mean shifts were 0.32 V off, where 0.25 was allowed and predicting no change gives 0.44. That supports a large change's direction, and not its size. The other quantities are unchecked. No measured shift was compared for Pr. Measured with Sc alone, in other stacks: −0.05 V for a whole film of its oxide, with fixed charge taken out (Adachi et al., ECS Transactions 11(4), 157, 2007).", "limits": "There is no silicon channel, gate metal or fixed charge, and the layer was put at the interface by hand. The potentials have no explicit long-range electrostatics. PET-MAD's energies favour large dipoles more than r²SCAN's do, so it probably exaggerates differences between layers. The slab's free faces can set its gap. The melt's height is fixed by an assumed volume for each oxide, which the added thickness mostly repeats.", "note": "This is one small glass. Its step scatters from glass to glass by 0.6 to 1.2 V, depending on the layer, so only the mean of many is a prediction. A state's shares are as our DFT code divides it among the atoms, and another division would give other shares.", "caution": "Some of these results are doubtful; see the notes after them.", "zero_of_the_shifts": "The blank only adds HfO₂ to HfO₂, which should shift nothing, yet its vacuum step lies 0.26 ± 0.05 V from that of the stack with no layer, for an unknown cause. So the zero of these shifts is unsure by about that much, and those from the blank were mostly more negative than the measured ones.", "threshold_shift_of_all_cells_V": {"mean": -0.651, "standard_error": 0.072, "cells": 128, "mean_from_the_stack_with_no_layer": -0.387}, "r2SCAN": {"vacuum_step_hafnia_less_silica_eV": -1.341, "slab_gap_eV": 3.545, "highest_filled_state_shares": {"O": 0.94, "Si": 0.06, "Hf": 0.0, "Pr": 0.0, "Sc": 0.0}, "lowest_empty_state_shares": {"O": 0.41, "Si": 0.0, "Hf": 0.58, "Pr": 0.01, "Sc": 0.0}, "threshold_shift_V": -0.16, "largest_force_left_eV_per_angstrom": 0.585, "dopants": {"Pr": {"effective_coordination_number": 5.05, "oxygen_bond_angstrom": 2.385, "share_of_its_oxygens_on_Si": 0.48, "share_of_its_oxygens_on_Hf": 0.56}, "Sc": {"effective_coordination_number": 5.03, "oxygen_bond_angstrom": 2.104, "share_of_its_oxygens_on_Si": 0.18, "share_of_its_oxygens_on_Hf": 0.73}}, "Si_O_Si_bridges": 40, "oxygens_on_one_Si": 15, "O_O_bonds": 0}, "structure_from_the_learned_potentials": {"cell_angstrom": [10.5, 10.5, 29.0], "elements": "O Si O O O O Si O O O Si O O O Si O O Si O Si O Si O O O Si O Si Si O Si Si O O O O Si O O O O O Si O O O O O Si Si Si Si O O O O O O O O Si O O Si Si Si O O Si O Si O O Hf O Hf Hf Hf Hf O Hf O Hf Hf O O Hf O Hf O Hf O Hf O O Hf O O O Hf O Hf O O O O O O O O O O Hf O O O O O O O O O O O Hf Hf Hf O Hf O O Hf O O O O Hf O Hf O Hf O O O O O Pr O Sc O Pr Pr O O O Pr O O O Sc Pr Pr O O", "tags": "01010000100110100100010101110100001000111101111011010101101111101001001111221122122112121211222211111221222112212122211112221221111212111222212111111111111111111111", "positions_angstrom": [[2.121, 7.28, 5.065], [6.989, 9.768, 9.185], [10.264, 1.556, 7.8], [6.704, 9.442, 17.876], [2.691, 8.242, 7.554], [8.355, 8.876, 6.619], [4.831, 10.38, 5.948], [0.05, 10.174, 5.839], [0.737, 1.074, 16.488], [6.27, 8.581, 8.187], [0.687, 0.964, 6.576], [3.806, 9.949, 11.998], [1.406, 2.544, 9.73], [10.127, 7.461, 5.436], [2.193, 6.389, 10.81], [0.096, 8.623, 7.852], [5.405, 4.219, 6.215], [5.116, 5.539, 10.027], [1.073, 3.748, 7.405], [0.381, 2.865, 8.559], [3.674, 9.359, 5.37], [10.293, 2.489, 13.486], [3.021, 3.514, 5.542], [8.262, 9.066, 9.908], [0.8, 4.905, 5.081], [0.425, 0.248, 15.175], [5.78, 6.881, 18.089], [6.043, 9.689, 16.355], [0.868, 6.426, 5.648], [5.007, 4.017, 10.576], [1.425, 3.586, 5.829], [3.498, 0.993, 8.171], [4.831, 1.484, 5.474], [4.603, 10.494, 7.541], [7.681, 0.688, 8.671], [6.742, 6.724, 6.457], [9.913, 8.779, 6.389], [4.023, 2.496, 7.773], [3.522, 0.773, 9.763], [2.911, 2.947, 11.861], [7.811, 2.628, 6.808], [7.544, 8.229, 12.334], [6.857, 8.356, 6.701], [3.747, 6.322, 10.368], [2.04, 7.031, 12.253], [9.31, 3.106, 9.096], [6.311, 6.298, 10.837], [1.055, 6.288, 7.267], [4.534, 3.209, 11.91], [7.52, 6.574, 11.872], [1.317, 7.613, 8.157], [8.869, 8.434, 11.256], [0.813, 2.128, 5.426], [8.969, 6.783, 11.105], [2.126, 0.716, 7.319], [9.41, 10.197, 15.001], [0.295, 2.983, 12.031], [6.137, 9.443, 5.705], [10.477, 3.672, 14.588], [1.427, 7.374, 9.742], [4.579, 0.372, 10.959], [1.52, 4.92, 10.696], [0.786, 1.197, 13.871], [5.452, 5.758, 6.828], [8.407, 2.057, 8.086], [3.242, 7.932, 6.037], [4.287, 6.706, 6.221], [5.894, 10.158, 10.317], [4.372, 2.923, 6.23], [5.309, 5.519, 8.435], [1.559, 3.374, 11.128], [10.026, 9.263, 11.951], [4.155, 1.974, 19.882], [9.537, 8.319, 19.804], [2.523, 3.4, 21.914], [4.273, 4.814, 22.4], [5.622, 2.789, 16.529], [9.517, 3.241, 19.802], [4.273, 10.061, 22.413], [6.027, 5.926, 22.12], [3.921, 0.613, 18.266], [9.522, 3.396, 21.918], [0.773, 4.811, 22.4], [6.041, 8.262, 19.692], [4.451, 9.571, 16.734], [2.522, 0.674, 22.118], [0.601, 0.608, 18.612], [4.272, 8.687, 23.885], [2.637, 8.188, 16.348], [7.769, 3.438, 23.873], [2.566, 8.41, 19.802], [7.744, 7.277, 19.934], [9.524, 2.145, 23.502], [2.522, 8.648, 21.93], [4.269, 3.442, 23.871], [0.774, 10.059, 22.413], [8.449, 6.025, 15.724], [7.751, 9.771, 20.269], [2.874, 7.14, 18.123], [4.254, 5.71, 18.652], [2.267, 1.838, 18.288], [7.775, 4.812, 22.403], [0.772, 6.246, 23.931], [9.521, 9.706, 18.246], [4.273, 1.003, 23.93], [6.02, 3.401, 21.916], [6.02, 8.649, 21.93], [9.384, 1.749, 18.31], [7.756, 4.438, 20.2], [0.774, 1.002, 23.932], [0.776, 3.44, 23.871], [6.965, 3.758, 15.473], [2.523, 7.393, 23.509], [6.013, 1.511, 18.22], [7.778, 6.245, 23.934], [9.523, 0.668, 22.122], [6.025, 0.674, 22.12], [9.568, 7.087, 18.168], [0.776, 9.807, 20.259], [6.782, 8.762, 15.258], [2.478, 4.507, 18.235], [9.524, 5.924, 22.116], [9.521, 8.645, 21.929], [4.273, 6.247, 23.929], [5.961, 2.969, 19.901], [7.772, 10.059, 22.415], [6.023, 2.15, 23.501], [2.263, 9.714, 18.127], [2.387, 3.198, 19.863], [0.674, 2.007, 20.119], [4.283, 4.343, 16.101], [2.524, 2.15, 23.499], [4.336, 9.756, 19.9], [2.522, 5.926, 22.115], [5.778, 4.082, 18.201], [4.3, 7.178, 20.147], [7.837, 0.522, 18.716], [7.773, 1.0, 23.935], [9.524, 7.392, 23.509], [0.773, 8.687, 23.885], [6.025, 7.395, 23.511], [4.25, 4.496, 20.281], [7.768, 8.686, 23.887], [9.862, 4.406, 18.172], [1.394, 9.415, 15.079], [6.417, 0.724, 15.758], [7.526, 0.085, 13.739], [0.787, 4.556, 20.292], [8.519, 4.486, 14.541], [1.031, 6.96, 16.406], [2.161, 3.203, 16.221], [5.31, 5.766, 14.605], [0.868, 7.293, 19.917], [5.17, 1.692, 11.771], [7.49, 5.568, 13.111], [1.803, 9.18, 12.603], [3.698, 7.327, 15.021], [4.846, 4.005, 13.244], [7.699, 1.944, 20.143], [0.776, 5.903, 18.413], [7.792, 5.59, 18.076], [9.491, 7.988, 16.056], [3.922, 1.734, 16.452], [8.724, 2.116, 13.478]]}, "structure_after_r2SCAN": {"cell_angstrom": [10.5, 10.5, 29.0], "elements": "O Si O O O O Si O O O Si O O O Si O O Si O Si O Si O O O Si O Si Si O Si Si O O O O Si O O O O O Si O O O O O Si Si Si Si O O O O O O O O Si O O Si Si Si O O Si O Si O O Hf O Hf Hf Hf Hf O Hf O Hf Hf O O Hf O Hf O Hf O Hf O O Hf O O O Hf O Hf O O O O O O O O O O Hf O O O O O O O O O O O Hf Hf Hf O Hf O O Hf O O O O Hf O Hf O Hf O O O O O Pr O Sc O Pr Pr O O O Pr O O O Sc Pr Pr O O", "tags": "01010000100110100100010101110100001000111101111011010101101111101001001111221122122112121211222211111221222112212122211112221221111212111222212111111111111111111111", "positions_angstrom": [[2.121, 7.28, 5.065], [6.978, 9.76, 9.197], [10.264, 1.556, 7.8], [5.758, 8.755, 17.519], [2.691, 8.242, 7.554], [8.355, 8.876, 6.619], [4.831, 10.38, 5.948], [0.05, 10.174, 5.839], [-0.244, 0.466, 16.176], [6.27, 8.581, 8.187], [0.687, 0.964, 6.576], [3.875, 9.88, 12.072], [1.393, 2.535, 9.74], [10.127, 7.461, 5.436], [2.096, 6.273, 10.801], [0.096, 8.623, 7.852], [5.405, 4.219, 6.215], [5.016, 5.384, 9.995], [1.073, 3.748, 7.405], [0.381, 2.865, 8.559], [3.674, 9.359, 5.37], [9.749, 2.082, 13.206], [3.021, 3.514, 5.542], [8.207, 9.022, 9.92], [0.8, 4.905, 5.081], [-0.41, -0.336, 14.818], [4.724, 6.254, 17.668], [5.064, 8.995, 16.011], [0.868, 6.426, 5.648], [4.871, 3.821, 10.408], [1.425, 3.586, 5.829], [3.498, 0.993, 8.171], [4.831, 1.484, 5.474], [4.603, 10.494, 7.541], [7.683, 0.681, 8.717], [6.742, 6.724, 6.457], [9.913, 8.779, 6.389], [4.023, 2.496, 7.773], [3.478, 0.713, 9.761], [2.814, 2.916, 11.927], [7.794, 2.601, 6.836], [7.536, 8.014, 12.298], [6.857, 8.356, 6.701], [3.601, 6.087, 10.27], [2.101, 6.962, 12.22], [9.318, 3.107, 9.1], [6.158, 6.117, 10.887], [1.055, 6.288, 7.267], [4.455, 3.16, 11.835], [7.48, 6.348, 11.785], [1.317, 7.613, 8.157], [8.832, 8.236, 11.172], [0.813, 2.128, 5.426], [8.829, 6.615, 10.869], [2.126, 0.716, 7.319], [8.598, 9.578, 14.598], [0.164, 2.745, 12.024], [6.137, 9.443, 5.705], [9.732, 3.127, 14.474], [1.379, 7.287, 9.724], [4.52, 0.307, 10.955], [1.311, 4.85, 10.843], [0.12, 0.724, 13.644], [5.452, 5.758, 6.828], [8.398, 2.052, 8.12], [3.242, 7.932, 6.037], [4.287, 6.706, 6.221], [5.878, 10.133, 10.351], [4.372, 2.923, 6.23], [5.309, 5.519, 8.435], [1.427, 3.284, 11.194], [10.116, 8.94, 11.746], [3.158, 1.343, 19.544], [8.503, 7.728, 19.452], [1.503, 2.76, 21.567], [3.254, 4.174, 22.053], [4.707, 2.191, 16.174], [8.52, 2.598, 19.457], [3.253, 9.421, 22.066], [5.008, 5.286, 21.773], [2.948, -0.001, 17.904], [8.502, 2.756, 21.571], [-0.247, 4.172, 22.053], [4.993, 7.65, 19.336], [3.485, 8.964, 16.428], [1.503, 0.034, 21.77], [-0.394, -0.01, 18.248], [3.252, 8.047, 23.538], [1.56, 7.603, 16.099], [6.75, 2.799, 23.526], [1.524, 7.775, 19.473], [6.691, 6.667, 19.627], [8.504, 1.505, 23.155], [1.503, 8.008, 21.583], [3.25, 2.802, 23.524], [-0.246, 9.42, 22.066], [7.067, 5.336, 15.58], [6.748, 9.156, 19.909], [1.752, 6.466, 17.83], [3.219, 5.076, 18.283], [1.295, 1.218, 17.937], [6.755, 4.172, 22.056], [-0.247, 5.606, 23.584], [8.521, 9.084, 17.856], [3.254, 0.363, 23.583], [5.001, 2.762, 21.569], [5.001, 8.009, 21.583], [8.392, 1.122, 17.978], [6.748, 3.778, 19.914], [-0.246, 0.362, 23.585], [-0.244, 2.8, 23.524], [6.312, 2.662, 15.153], [1.504, 6.753, 23.162], [5.015, 0.858, 17.871], [6.759, 5.606, 23.587], [8.503, 0.029, 21.775], [5.006, 0.034, 21.773], [8.512, 6.492, 17.825], [-0.249, 9.176, 19.905], [5.722, 7.943, 14.964], [1.463, 3.882, 17.851], [8.505, 5.284, 21.769], [8.502, 8.005, 21.582], [3.254, 5.607, 23.582], [4.96, 2.318, 19.559], [6.752, 9.419, 22.068], [5.004, 1.51, 23.154], [1.272, 9.081, 17.799], [1.387, 2.574, 19.51], [-0.312, 1.38, 19.765], [3.452, 3.748, 15.735], [1.504, 1.51, 23.152], [3.337, 9.12, 19.551], [1.502, 5.286, 21.768], [4.833, 3.451, 17.869], [3.284, 6.546, 19.774], [6.84, -0.102, 18.345], [6.754, 0.361, 23.588], [8.505, 6.752, 23.162], [-0.246, 8.047, 23.538], [5.005, 6.755, 23.164], [3.227, 3.875, 19.912], [6.749, 8.046, 23.54], [8.823, 3.798, 17.86], [0.705, 8.964, 14.733], [5.529, -0.025, 15.41], [6.727, -0.139, 13.405], [-0.209, 3.928, 19.94], [7.701, 3.81, 14.37], [-0.111, 6.486, 16.015], [1.255, 2.575, 15.903], [4.697, 5.617, 14.73], [-0.188, 6.674, 19.583], [5.08, 1.627, 11.784], [7.652, 5.297, 12.955], [1.718, 9.075, 12.575], [2.766, 6.714, 14.964], [4.934, 4.057, 13.036], [6.7, 1.303, 19.79], [-0.282, 5.318, 18.064], [6.757, 4.997, 17.926], [8.263, 7.354, 15.69], [3.006, 1.091, 16.077], [8.206, 1.688, 12.946]]}, "notes_on_the_results": {"known_limit": "Where our DFT code holds a lanthanide's 4f shell in the core, it uses pslibrary's PAW files with an added f projector. That projector was set by agreement with VASP, so a repeat in VASP isn't wholly independent. "}, "run_times": ["melt and quench of 2 cells with the learned potential PET-MAD, 64 runs (164 atoms): 2,229 to 6,141 s each on 4 vCPUs (AMD EPYC, Intel Xeon).", "r²SCAN relaxation in our DFT code, 128 runs (164 atoms): 141 to 1,591 s each on 16 vCPUs (AMD EPYC, Intel Xeon).", "HSE06 single point in our DFT code, 4 runs (164 atoms): 401 to 1,098 s each on 16 vCPUs (AMD EPYC, Intel Xeon)."]}